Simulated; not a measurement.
{"step": "SiN(CH3)2* + H* → HN(CH3)2* + Si*", "face": "PtSi(011)", "about": "Part of a network of reactions for the thermal atomic layer deposition of PtSi on itself. The slab was cut from the crystal at rev-vdW-DF2's lattice (a = 5.657, b = 3.626, c = 5.967 Å), and is 8.2 Å thick, with its lowest 50% of atoms held and Si outermost. In rev-vdW-DF2 it had the lowest surface energy of 37 endings of 9 low-index faces that aren't polar, each in its smallest cell, at chemical potentials midway between those of the film's equilibria with its two neighbouring solids. In rev-vdW-DF2's tests of this slab with Cl, CO and an adatom, a finer k-mesh than the energies' moved an energy of adsorption by up to 0.02 eV (1.4%), and more held layers by 0.11 eV (9.7%), where the percentages are of those energies' mean size.", "method": "Plane-wave PAW DFT in our DFT code. rev-vdW-DF2 made the structures and vibrations, from starts that learned potentials proposed, and r²SCAN+rVV10, optB88-vdW and RPBE are single points on those structures. optB88-vdW is close kin to rev-vdW-DF2, so their agreement shows little, and RPBE has no dispersion, so it binds large fragments too weakly. A star marks what is adsorbed. Each fragment is alone in its cell on a clean face, where a film that grows is crowded and rough. Energies are electronic, with no zero-point energy unless they say so. The slab is Pt48Si48, with its lowest 48 atoms held, in a cell of 1.58 nm² by 25 Å, with a dipole correction. Its k-mesh is 2×2 shifted for structures and 2×2 shifted for energies, which are extrapolated from a Gaussian smearing of 0.2 eV. Each energy had a search for lower electronic states. rev-vdW-DF2's also tested for a magnet, and the other methods have spin only where it found one. Wavenumbers are with the slab held still, so by the reduced mass the stretch of a bond to one of its atoms is too low, by up to about half where that atom is much the lighter. Reactants and products are each at their lowest found, and apart, from runs that aren't among those timed here. Atoms count as bonded within 1.22 times the sum of their covalent radii plus 0.1 Å, and hollows of different stacking aren't told apart.", "search": "The learned potential PET-MAD began 18 scans and 40 guesses with the bonds half made, and refined the lowest. Another learned potential climbed from 32 copies of the lowest tops. DFT tried 2 of the lowest paths, and a lower one may exist. Moves between sites and conformers are taken to be faster than the step. One calculator jumped between all these structures, which is the likely cause of any warning on its trajectory's energy.", "known_errors": ["Against 15 barriers of small molecules on Ru, Rh, Ir and NiAl, derived from measurements (three are those of functionals that match molecular beams, one of them RPBE), the mean absolute error was 0.41 eV (46% of the mean size) in rev-vdW-DF2, 0.50 (55%) in r²SCAN+rVV10, 0.35 (39%) in optB88-vdW and 0.16 (18%) in RPBE. On average rev-vdW-DF2 put the 7 from the gas 0.56 eV (77%) too low, the 5 splittings on the surface 0.29 eV (31%) too low and the 3 recombinations 0.28 eV (22%) too high. In rev-vdW-DF2, 29 differences between them of over 0.2 eV (0.87 on average) were 58% off, and 86% had the right sign. So rev-vdW-DF2 missed our pass mark (0.2 eV and 25%, with differences under 50% off and 85% right in sign). RPBE met it. Trends between faces are barely tested. No measured case had a halogen, a precursor or a large ligand, or was on Mo or a silicide.", "A random 162 steps were searched again on PET-MAD alone, about three times as hard and from another seed. In rev-vdW-DF2 its top was over 0.1 eV lower (about 14% of a typical barrier) in 24, and that much higher in 11. Only 10 of the lower ones were converged saddles that lead to the products, and those were at most 0.5 eV lower.", "As a test of the program alone, VASP made r²SCAN+rVV10 single points on the same structures for 1099 steps of smaller fragments without spin. Its barriers differed from our DFT code's by a mean 0.004 eV (0.6% of their mean size), and by at most 0.03."], "outcome": "The top is a saddle that was converged on DFT's forces, with a negative curvature along its mode. DFT relaxations from its two sides gave the structures before and after it. Those could stop at 0.05 eV/Å, so either may be a shelf and no true minimum. It's the highest point of a path of several stages, not all of which DFT followed.", "top_above_the_reactants_eV": {"rev-vdW-DF2": 1.57, "r²SCAN+rVV10": 1.92, "optB88-vdW": 1.57, "RPBE": 1.27, "range": "0.65 eV, 41% of their mean size (0.35 eV without RPBE)"}, "reaction_energy_eV": {"rev-vdW-DF2": 0.32, "r²SCAN+rVV10": 0.28, "optB88-vdW": 0.39, "RPBE": 0.16, "range": "0.23 eV, 80% of their mean size (0.11 eV without RPBE)", "signs": "agree"}, "rates": {"about": "By transition-state theory, at kT/h over the highest in free energy of the top and the two sides, with no tunnelling, diffusion or count of equivalent paths. Where two fragments meet, a constant is per site, and is to be multiplied by both coverages. The adsorbate's atoms vibrate harmonically on a rigid slab, with imaginary modes and those under 50 cm⁻¹ raised to that, which understates the entropy of what is loosely bound.", "°C": [200, 300, 400], "forward": {"rev-vdW-DF2_zero_point_change_to_the_top_eV": 0.08, "rev-vdW-DF2_prefactor_over_the_top_at_300_°C_per_s": "1.8e+14", "log10_rate_constant_per_s": {"rev-vdW-DF2": [-3.4, -0.2, 2.0], "r²SCAN+rVV10": [-7.1, -3.3, -0.7], "optB88-vdW": [-3.3, -0.2, 2.0], "RPBE": [-0.1, 2.4, 4.2], "range": [7.0, 5.7, 4.9], "range_without_RPBE": [3.8, 3.1, 2.7]}}, "backward": {"rev-vdW-DF2_zero_point_change_to_the_top_eV": -0.06, "rev-vdW-DF2_prefactor_over_the_top_at_300_°C_per_s": "3.4e+13", "log10_rate_constant_per_s": {"rev-vdW-DF2": [0.8, 3.1, 4.7], "r²SCAN+rVV10": [-3.3, -0.3, 1.8], "optB88-vdW": [1.6, 3.7, 5.2], "RPBE": [2.3, 4.3, 5.7], "range": [5.6, 4.6, 3.9], "range_without_RPBE": [4.9, 4.0, 3.4]}}}, "in_rev-vdW-DF2": {"apart": {"SiN(CH3)2*": "N to 1 Si; Si to 1 Pt and 1 Si", "H*": "H to 1 Si", "HN(CH3)2*": "N to 1 Si", "Si*": "Si to 1 Pt and 2 Si"}, "along_the_path": {"before": {"eV_against_the_top_on_the_structures_mesh": -0.84, "parting_N5–Si10_Å": 1.98, "forming_N5–H11_Å": 1.05, "bonded": "Si to 2 Pt and 1 Si"}, "top": {"eV_against_the_top_on_the_structures_mesh": 0.0, "parting_N5–Si10_Å": 3.11, "forming_N5–H11_Å": 1.02, "bonded": "Si to 2 Pt and 1 Si"}, "after": {"eV_against_the_top_on_the_structures_mesh": -1.12, "parting_N5–Si10_Å": 4.3, "forming_N5–H11_Å": 1.04, "bonded": "N to 1 Si; Si to 2 Pt and 1 Si"}}, "at_the_top": {"bonds_to_the_slab_Å": {"Si10–Si(s)": [2.45], "Si10–Pt(s)": [2.47, 2.5]}, "own_bonds_Å": {"C1–N5": 1.46, "N5–C6": 1.46}, "bader_charge_e": 0.64, "bader_charges_e": {"C1": 0.33, "N5": -0.97, "C6": 0.32, "Si10": 0.59}, "work_function_eV": {"clean": 5.07, "with_it": 4.48}, "d_band_centre_of_the_bonded_atoms_when_clean_eV": -3.4, "largest_move_of_a_slab_atom_Å": 0.24, "wavenumbers_cm-1": "138i 41 47 75 101 110 157 232 243 260 269 376 787 919 998 1057 1128 1146 1224 1388 1410 1413 1428 1441 1454 1457 2878 2882 2962 2974 3001 3017 3370", "structure_Å": "C1 0.00 0.00 3.69; H2 -1.05 0.17 3.41; H3 0.17 -1.09 3.76; H4 0.18 0.44 4.69; N5 0.88 0.56 2.66; C6 2.30 0.40 2.95; H7 2.89 0.84 2.13; H8 2.55 -0.67 3.02; H9 2.60 0.89 3.90; Si10 0.94 -1.99 0.89; H11 0.67 1.55 2.55; Pt(s) 0.67 -0.73 -1.22; Pt(s) 2.67 -2.83 -0.72; Si(s) -1.34 -2.01 0.00"}}, "run_times": ["a search for a fragment's poses with the learned potential PET-MAD (106 atoms): 459 s on 16 vCPUs (AMD EPYC).", "a search for a step's saddles with the learned potential PET-MAD (107 atoms): 2,228 s on 16 vCPUs (Intel Xeon).", "rev-vdW-DF2 search for a saddle and its ends in our DFT code, with the learned potential PET-MAD choosing the steps (107 atoms): 1,783 s on 16 vCPUs (Intel Xeon).", "rev-vdW-DF2 relaxation of a slab in our DFT code (96 atoms): 43 s on 16 vCPUs (AMD EPYC).", "rev-vdW-DF2 single point on a slab in our DFT code, with a search for lower electronic states, 3 runs (96 to 107 atoms): 25 to 295 s each on 16 vCPUs (AMD EPYC).", "r²SCAN+rVV10 single point on a slab in our DFT code, with a search for lower electronic states, 2 runs (96 to 107 atoms): 137 to 199 s each on 16 vCPUs (AMD EPYC).", "optB88-vdW single point on a slab in our DFT code, with a search for lower electronic states, 2 runs (96 to 107 atoms): 42 to 48 s each on 16 vCPUs (AMD EPYC).", "RPBE single point on a slab in our DFT code, with a search for lower electronic states, 2 runs (96 to 107 atoms): 25 to 36 s each on 16 vCPUs (AMD EPYC).", "searches for saddles and their ends with a learned potential, and not DFT (107 atoms): 22 s on one shared H100.", "rev-vdW-DF2 force constants of an adsorbate by finite differences in our DFT code, 2 runs (107 atoms): 735 to 2,456 s each on 16 vCPUs (AMD EPYC, Intel Xeon)."]}